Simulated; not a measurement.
{"formula": "Sr2Pt4GaAl3", "space_group": "P-4m2", "property": "optical response and colour of a metal", "method": {"name": "r²SCAN", "program": "dft", "known_error": "In our tests on 21 metals, its reflectance near 633 nm missed the measured one by 4 percentage points in the median, but by 19 to 28 in copper, TiN and AuAl₂, and in an earlier test by 38 in VN."}, "notes": ["The spectrum is that of independent particles, without local fields or spin–orbit coupling. The free electrons' damping isn't calculated, but taken as 0.1 eV. The transitions between bands are smeared by 0.1 eV, and their lifetimes, which would smooth peaks and dips, are left out.", "A reflectance is a flat surface's at normal incidence, and the colour is that of its mirror reflection in daylight. They and ε are means over polarisations. The film is free-standing and has that mean ε, and the sunlight is AM1.5G. The sphere is far smaller than the wavelength, and a value for a range is a mean over photon energy. The dip is the lowest clear local minimum from 390 to 750 nm, and its place is only rough.", "The lowest plasmon is taken as the first energy at which ε₁ rises through zero with an ε₂ under 2, or under 5 if that zero is sharp. The strongest peak of energy loss can lie far higher. Over 8 eV ε₁ often grazes zero, so the plasmon can be many eV wide, and another zero could have counted. Its energy hasn't been tested against measurement."], "values": {"unscreened_plasma_energy_of_free_electrons_eV": 4.93, "least_unscreened_plasma_energy_over_polarisations_eV": 3.31, "polarisation_of_plasmon_and_onset": "across c", "lowest_plasmon_eV": 12.23, "interband_onset_eV": null, "reflectance_percent": {"450 nm": 57, "550 nm": 65, "633 nm": 68, "650 nm": 68}, "permittivity_at_633_nm": {"ε1": -12, "ε2": 15}, "dip_in_reflectance": {"wavelength_nm": 390, "reflectance_percent": 39}, "interband_ε2": {"0.5 eV": 89, "0.75 eV": 59, "1 eV": 31, "1.25 eV": 25, "1.5 eV": 19, "2 eV": 14, "3 eV": 5.8, "5 eV": 4.6}, "plasmonic_quality_−ε1/ε2_at_633_nm": 0.8, "colour_CIELAB": {"L*": 85, "a*": -1, "b*": 8, "C*": 8}, "sunlight_absorbed_by_an_opaque_piece_percent": 31, "daylight_through_a_10_nm_film_percent": 34, "width_of_hyperbolic_range_eV": 0.0, "absorption_of_a_small_sphere_in_water_um2_per_um3": {"400 to 700 nm": 29, "700 to 1350 nm": 4.8}, "mean_interband_ε2_from_800_to_2500_nm": 41}, "structure": {"cell": {"a": 4.429, "c": 10.056}, "sites": [["Sr", "2g", 0, 0.5, 0.2464], ["Pt", "1a", 0, 0, 0], ["Pt", "1b", 0.5, 0.5, 0], ["Pt", "2g", 0, 0.5, 0.6291], ["Ga", "1c", 0.5, 0.5, 0.5], ["Al", "1d", 0, 0, 0.5], ["Al", "2g", 0, 0.5, 0.8798]], "relaxed_in": "r²SCAN", "starting_structure": "a calculated one from the Alexandria database"}, "ground_state": {"method": "r²SCAN", "program": "dft", "energy_above_hull_meV_per_atom": 7, "magnetic_order": "none"}, "notes_on_the_results": {"notes": ["The free electrons' plasma energy is 4.93 eV (5.6 across c and 3.3 along c). The plasmon is given for light polarised across c, where the crystal conducts best. That polarisation's ε₁ first rises through zero at 4.91 eV, but with an ε₂ of 3.9 that is too damped to count as a plasmon. With such a loss a zero counts only if its width is under a fifth of its energy, and this one's width is 3.64 eV. The lowest zero that is sharp, or has little loss, is the plasmon at 12.23 eV.", "Up to 8 eV, the mean ε₂ of the transitions between bands has local peaks of 7.4 at 3.4 eV and 4.9 at 5.6 eV. For light polarised across c, the ε₂ of the transitions between bands is already over 1 at 0.3 eV, the lowest energy that is looked at, so no onset is given. A clear window, in which it stays under 1 just above the plasmon, is looked for only where the plasmon lies under 5 eV.", "At 633 nm, depending on the polarisation, it reflects 66% across c and 73% along c, a contrast of 7 points.", "Between 0.5 and 5 eV, a small sphere of it in water absorbs with its most prominent peak at 4.29 eV, where its cross-section for each volume is 83 μm² per μm³ and ε is −2.1 + 4.3i for the polarisation that absorbs most. The sphere's plasmon needs ε₁ near −3.5 and a small ε₂.", "From 6.32 eV to 7.36 eV, ε₁ is negative for one polarisation and positive for another, and that is the widest of several such stretches. But to count as hyperbolic it has to be larger in size than ε₂ in both, and no such range is 0.05 eV wide. Within that stretch it comes nearest at 6.84 eV, where ε is 0.57 + 3.8i across c and −0.87 + 3.9i along c."]}, "run_times": {"this_property": ["r²SCAN single point with independent-particle optics (10 atoms, 294 k-points, 88 empty bands): 34 min on 4 vCPUs (AMD EPYC)."]}}